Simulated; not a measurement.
{"formula": "Hg3CdSe4", "space_group": "Pmn2_1", "property": "lattice thermal conductivity", "of": {"temperature_K": 300}, "method": {"name": "the phonons' Boltzmann equation with three-phonon, four-phonon and isotope scattering but none by electrons, and wave-like tunnelling between branches, on forces from r²SCAN+rVV10", "program": "The DFT code, phono3py 4.13 and FourPhonon 1.3, with our own scripts for the force constants", "known_error": "In our tests near 300 K, some in PBEsol, crystals that were too anharmonic for this method or had imaginary modes came out at 0.3 to 4 times the measured value."}, "notes": ["Hg and Cd are ordered here on sites with like surroundings, over which a real sample may mix them at random. The conductivity is the ordered model's. Scattering by disorder is left out, so the disordered alloy's may be several times lower, above all where it mixes unlike masses.", "An element's sites are numbered in the order in which the structure lists them.", "The supercells' electrons are smeared by 0.2 eV, which weakens any anomaly that comes from the Fermi surface.", "Wavevectors q are in the reciprocal axes of the conventional cell.", "The values leave out spin–orbit coupling."], "caution": "Some of these results are doubtful; see the notes after them.", "structure": {"cell": {"a": 8.668, "b": 7.508, "c": 7.099}, "sites": [["Hg", "2a", 0, 0.1659, 0], ["Hg", "4b", 0.2498, 0.333, 0.4986], ["Cd", "2a", 0, 0.8332, 0.5004], ["Se", "2a", 0, 0.1648, 0.6243], ["Se", "2a", 0, 0.8325, 0.1273], ["Se", "4b", 0.249, 0.6671, 0.6234]], "relaxed_in": "r²SCAN+rVV10", "starting_structure": "a calculated one from the Alexandria database"}, "values": {"conductivity_W_per_m_K": null}, "ground_state": {"method": "r²SCAN+rVV10", "program": "dft", "energy_above_hull_meV_per_atom": 25, "magnetic_order": "none"}, "notes_on_the_results": {"notes": ["The conductivity isn't settled, since at 300 K the calculated widths of its phonons are on average 13.2% of their frequencies, and we trust this perturbation theory only up to 8%. Without four-phonon scattering, whose calculated rates are unsure once they are so high, the mean width would be 4.9%. The fitted force constants give no imaginary phonon.", "The solution itself came to 0.32 W/(m K), as a mean over directions. That and the figures below may be far off, and count as no values. In our tests, crystals that were too anharmonic mostly came out at 0.4 to 0.9 times their measured conductivities, but CuI at 4 times. The force constants were fitted to the forces in 86 randomly displaced supercells, without the long-range forces of Born charges, which need a gap.", "By direction, the solution came to 0.33 W/(m K) along a, 0.30 along b and 0.34 along c.", "In r²SCAN+rVV10 the crystal has no gap, or one of under 0.1 eV. Heat that electrons carry, which is most of a good metal's, is left out, and so is their scattering of phonons. In our test, InAs, InSb and black phosphorus, whose calculated gaps are under 0.1 eV, came within 13% of their measured conductivities. Cu, TiC and θ-TaN came within 15% of the lattice's part in published calculations that have that scattering, but W was 4 times as high. Al was about 2 to 3.5 times as high as published even without it. TiN, HfN, TaC and NbC, which were checked for their high values, were 4 to 9 times as high as published lattice parts.", "The heat capacity is 1.39 MJ/(m³ K). In displacements as large as classical thermal motion's, the cubic forces are 27% of the harmonic ones. The strongest bonds set that figure, which says little of a loosely held atom. Over all the modes, most of which carry little heat, the phonons' widths are on average 13.2% of their frequencies, and would be 4.9% without four-phonon scattering. Four-phonon collisions make 48% of the scattering of those that carry the heat.", "Half of the heat is carried by phonons below 51 cm⁻¹, and nine tenths below 91, in a spectrum that reaches 191 and whose widest gap runs from 101 to 138. Half is carried by free paths of over 2.9 nm, in modes that hold 1.7% of the heat capacity. Half is carried by phonons that are faster than 1.1 km/s, and half by those that live longer than 1.8 ps. These medians follow whichever modes still carry the heat, so more scattering can raise them.", "By frequency, in steps of 10 cm⁻¹ from zero, the shares of the heat are 17, 17, 5, 4, 5, 12, 11, 12, 5 and 8%, with 3% above 100. By branch, counted from the lowest at each wavevector, the first 6 carry 17, 14, 1, 1, 1 and 1%, and the other 42 together 65%.", "These are the 8 modes with the largest shares of the heat on this mesh of 441 wavevectors, each with its number of equivalent wavevectors, its frequency, speed and lifetime, and their joint share: branch 1 at q = (0, 0, 1/9), ×2, 6 cm⁻¹, 1.1 km/s, 75 ps, 3.1%; branch 1 at q = (0, 1/7, 0), ×2, 7 cm⁻¹, 1.1 km/s, 45 ps, 2.5%; branch 1 at q = (1/7, 0, 0), ×2, 6 cm⁻¹, 1.1 km/s, 42 ps, 2.0%; branch 2 at q = (1/7, 0, 0), ×2, 7 cm⁻¹, 1.2 km/s, 34 ps, 1.9%; branch 2 at q = (1/7, 1/7, 1/9), ×8, 13 cm⁻¹, 1.1 km/s, 12 ps, 1.9%; branch 1 at q = (1/7, 0, 1/9), ×4, 9 cm⁻¹, 1.1 km/s, 21 ps, 1.8%; branch 2 at q = (1/7, 1/7, 0), ×4, 10 cm⁻¹, 1.1 km/s, 19 ps, 1.8%; branch 2 at q = (0, 0, 1/9), ×2, 6 cm⁻¹, 1.1 km/s, 41 ps, 1.8%. The modes nearest Γ also stand for the longer waves that the mesh misses, so their shares, and those of the lowest frequencies, depend on the mesh. The four-phonon rates are sampled at random, so the lifetime and share of a mode that is scattered mostly that way can be far off.", "It would be 104% higher without four-phonon scattering, the same with one isotope of each element, and the same by relaxation times, which treat every collision as resisting the flow. The rise without four-phonon scattering is more than those collisions' share suggests, partly since it rests on modes with little other scattering, which are sampled coarsely. Tunnelling between modes gives 42% of it, or 0.14 W/(m K), which is left out of the shares of the heat above. Our own correction for the longest sound waves, which phono3py's mesh samples poorly, gives 6% of the conductivity. In grains of 100 nm, whose walls scatter every phonon, it is 0.31 W/(m K), or 97% as much. That includes 0.14 W/(m K) of tunnelling, which was calculated again with the walls' scattering added to the modes' widths. Of the heat in those grains, tunnelling aside, half is carried below 53 cm⁻¹ and nine tenths below 91, and the lowest three branches carry 27%. With tunnelling, the conductivity within such a grain is 0.31 W/(m K) along a, 0.28 along b and 0.32 along c. Tunnelling isn't calculated again for the mean values without four-phonon scattering and with one isotope of each element, but is held at 0.14 W/(m K).", "By the fitted force constants, the lowest optical mode at Γ is 14 cm⁻¹, moving the atoms mostly along a, with 77% of its kinetic energy on Hg (41% on Hg2 and 36% on Hg1) and 15% on Se (10% on Se3); and the lowest mode of the waves that double the cell, at q = (0, 1/2, 0), is 8 cm⁻¹, with 85% of its kinetic energy on Hg (54% on Hg2 and 31% on Hg1) and 15% on Se (12% on Se3). Under 40 cm⁻¹ the fit can be off by tens of cm⁻¹, and can hide a weak instability. A mode can be low because its atoms are heavy, so these shares needn't show which atom is held most loosely.", "At 300 K its phonons are strongly damped. Heat then also shifts their frequencies, which is left out, and can change the value by a third or more.", "In its harmonic spectrum, by frozen waves, a mode at Γ or on the zone's boundary is too soft, beside the calculation's noise, to be sure of its frequency or that it's real.", "The remaining notes are on the crystal's structure and ground state.", "The ground state's bands, in r²SCAN+rVV10, touch or overlap only slightly, and that functional can close a real gap."]}, "run_times": {"this_property": ["Drawing of randomly displaced supercells: 2 s on 4 vCPUs (Intel Xeon).", "r²SCAN+rVV10 single point, 90 runs: from 46 s (48 atoms, 18 k-points) to 2.3 min (80 atoms, 12 k-points) on 16 vCPUs (AMD EPYC), summing to 2.1 h.", "phono3py and FourPhonon, phonon Boltzmann transport with three-phonon scattering and randomly sampled four-phonon processes, after a fit of force constants to given forces (16 atoms, 441 three-phonon q-points): 3.0 min on 16 vCPUs (AMD EPYC).", "Together these used 34 vCPU-hours."]}}